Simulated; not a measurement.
{"formula": "Sr2FeO3Cl", "space_group": "P4/nmm", "property": "band gap", "method": {"name": "HSE06, without phonons or spin–orbit coupling", "program": "dft", "known_error": "In our tests on 44 magnetic insulators of 3d metals, HSE06 missed the measured gap, mostly an edge of absorption, by 0.7 eV on average, and was usually too wide."}, "notes": ["Whether the gap is direct is judged in the zone of the magnetic cell, which is twice as large as the crystal's primitive cell and folds its bands.", "Excitations within a partly filled d shell can absorb light far below this gap.", "The remaining notes are on the crystal's structure and ground state.", "r²SCAN+U can choose the wrong magnetic order, or give one to a crystal that really has none."], "structure": {"origin_choice": 2, "cell": {"a": 3.931, "c": 14.375}, "sites": [["Sr", "2c", 0.25, 0.25, 0.0958], ["Sr", "2c", 0.25, 0.25, 0.343], ["Fe", "2c", 0.25, 0.25, 0.7937], ["O", "2c", 0.25, 0.25, 0.9256], ["O", "4f", 0.75, 0.25, 0.2297], ["Cl", "2c", 0.25, 0.25, 0.5764]], "relaxed_in": "r²SCAN+U (U = 2.5 eV on Fe)", "starting_structure": "a measured one from the Crystallography Open Database"}, "values": {"band_gap_eV": 3.89, "gap_type": "indirect", "least_direct_gap_eV": 3.93, "sizes_of_the_largest_moments_within_atomic_spheres_μB": {"Fe": 3.82, "O": 0.2}}, "measured": ["Measured: ordered moment 3.93 μB (for Fe, at 4 K, by neutron diffraction, on a powder).", "Measured: ordered moment 3.929 μB (for Fe, 4 K, neutron powder diffraction)."], "ground_state": {"method": "r²SCAN+U", "program": "dft", "energy_above_hull_meV_per_atom": 0, "band_gap_eV": 2.85, "magnetic_order": "antiferromagnetic"}, "run_times": {"this_property": ["HSE06 single point with band energies (28 atoms, 16 k-points, bands at 4 k-points, spin-polarised): 67 s on 16 vCPUs (AMD EPYC)."]}}